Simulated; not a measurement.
{"formula": "NiFe3Cr2(PO4)6", "space_group": "P1", "property": "Bader charges", "method": {"name": "r²SCAN+U (U = 2.4 eV on Ni, 2.5 eV on Fe and 1 eV on Cr), with Bader's analysis of the density", "program": "our DFT code", "known_error": "In our tests on over 100 crystals, our DFT code's and VASP's mean charges of an element differed by 0.01 e in the median, and by about 0.3 e at most, in perchlorates, where our DFT code's match a calculation with all the electrons."}, "notes": ["Sites are numbered by element in the order of the structure's list, and are given only where an element's atoms differ by 0.05 e or more.", "A Bader charge is not an oxidation state: in a salt it's usually smaller, and in an alloy it also counts how the atoms share the space.", "Our own script averages the atoms' charges, and gives any maximum of the density on a bond between two like atoms of a non-metal or metalloid to those atoms.", "The remaining notes are on the crystal's structure and ground state.", "In our tests on oxides, the gap in r²SCAN with a U missed measured ones by 0.5 eV on average, and was about as often too wide as too narrow.", "r²SCAN+U can choose the wrong magnetic order, or give one to a crystal that really has none.", "With a U, an order of the d orbitals can distort a crystal far more than it really does."], "caution": "The crystal's structure or ground state is in some doubt; see the notes after the results.", "structure": {"cell": {"a": 8.266, "b": 8.271, "c": 8.296, "alpha": 62.26, "beta": 61.85, "gamma": 62.2}, "sites": [["Ni", "1a", 0, 0, 0], ["Fe", "1a", 0.2949, 0.2883, 0.2871], ["Fe", "1a", 0.4998, 0.4954, 0.496], ["Fe", "1a", 0.8005, 0.788, 0.7826], ["Cr", "1a", 0.1471, 0.1436, 0.1387], ["Cr", "1a", 0.6493, 0.6413, 0.6407], ["P", "1a", 0.1028, 0.6962, 0.3884], ["P", "1a", 0.1954, 0.5934, 0.892], ["P", "1a", 0.3973, 0.0902, 0.6903], ["P", "1a", 0.6001, 0.8932, 0.1903], ["P", "1a", 0.698, 0.3924, 0.0875], ["P", "1a", 0.8991, 0.1924, 0.5931], ["O", "1a", 0.0446, 0.6255, 0.8164], ["O", "1a", 0.0533, 0.2074, 0.3863], ["O", "1a", 0.0823, 0.9003, 0.2373], ["O", "1a", 0.1438, 0.7488, 0.9689], ["O", "1a", 0.159, 0.5366, 0.3124], ["O", "1a", 0.2145, 0.387, 0.0444], ["O", "1a", 0.2443, 0.0757, 0.895], ["O", "1a", 0.2543, 0.6616, 0.4642], ["O", "1a", 0.3247, 0.1313, 0.5343], ["O", "1a", 0.3952, 0.0419, 0.2044], ["O", "1a", 0.4011, 0.5822, 0.736], ["O", "1a", 0.4705, 0.2487, 0.645], ["O", "1a", 0.5502, 0.3067, 0.1277], ["O", "1a", 0.5542, 0.8877, 0.703], ["O", "1a", 0.5941, 0.7369, 0.3909], ["O", "1a", 0.6398, 0.4723, 0.2444], ["O", "1a", 0.6568, 0.8174, 0.0318], ["O", "1a", 0.7084, 0.5476, 0.8857], ["O", "1a", 0.7425, 0.3971, 0.5751], ["O", "1a", 0.7505, 0.9744, 0.1571], ["O", "1a", 0.825, 0.0366, 0.6325], ["O", "1a", 0.8982, 0.7018, 0.5429], ["O", "1a", 0.9033, 0.2439, 0.0759], ["O", "1a", 0.9681, 0.1543, 0.7486]], "relaxed_in": "r²SCAN+U (U = 2.4 eV on Ni, 2.5 eV on Fe and 1 eV on Cr)", "starting_structure": "a calculated one from the Materials Project"}, "values": {"mean_charges_e": {"Ni": 1.62, "Fe": 2.04, "Cr": 2.01, "P": 3.9, "O": -1.46}, "charges_of_unlike_sites_e": {"O1": -1.48, "O2": -1.47, "O3": -1.45, "O4": -1.49, "O5": -1.49, "O6": -1.47, "O7": -1.45, "O8": -1.49, "O9": -1.48, "O10": -1.47, "O11": -1.47, "O12": -1.48, "O13": -1.44, "O14": -1.47, "O15": -1.44, "O16": -1.49, "O17": -1.5, "O18": -1.47, "O19": -1.46, "O20": -1.3, "O21": -1.48, "O22": -1.47, "O23": -1.45, "O24": -1.49}, "mean_basin_volumes_Å3": {"Ni": 8.0, "Fe": 7.5, "Cr": 8.7, "P": 2.8, "O": 14.6}}, "ground_state": {"method": "r²SCAN+U", "program": "our DFT code", "energy_above_hull_meV_per_atom": 75, "magnetic_order": "antiferromagnetic", "kind_of_order_is_decided_in_this_method": false}, "notes_on_the_results": {"notes": ["The remaining notes are on the crystal's structure and ground state.", "The crystal's relaxation began in space group R3 with 36 atoms in the primitive cell, and didn't keep that symmetry.", "The magnetic order is undecided, since the lowest states are too close to rank with confidence.", "Against the structure on which the magnetic orders were first compared, the lowest one's relaxation shifts atoms by up to 0.16 Å."]}, "run_times": {"this_property": ["Our DFT code, r²SCAN+U single point with Bader charges (72 atoms, 64 k-points, spin-polarised): 22 min on 16 vCPUs (AMD EPYC)."]}}